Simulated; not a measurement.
{"material": "amorphous SiO₂/largely crystalline HfO₂ with an oxide layer of 75% Mg and 25% Ga", "family": "dipole layers between amorphous silica and largely crystalline hafnia", "design": {"dopant": "Ga", "codopant": "Mg", "share": 75}, "added_cations_1e14_per_cm2": {"Ga": 1.81, "Mg": 5.44}, "method": "Learned potentials made this structure. NEP89 quenched the two films, and PET-MAD relaxed them, and then, with every mass set to 25 u, melted the middle of the stack at 5000 K, held it at 3200 K for 4.5 ps, cooled it to 1400 K in 9 ps and then to 100 K, and relaxed it. r²SCAN at 500 eV (PAW, Γ point, dipole correction) then relaxed it for up to 12 steps, towards 0.12 eV/Å. Atoms tagged 0 stayed where the potentials put them, and those tagged 2 moved as one body. The undoped stacks' and crystalline oxides' values were calculated beforehand in the DFT code, with the same PAW files. A threshold shift is the vacuum step of a blank, which is the same stack with a layer of HfO₂, less this stack's.", "check_against_measurements": "This method missed its check: for six elements, differences between mean shifts were 0.32 V off, where 0.25 was allowed and predicting no change gives 0.44. That supports a large change's direction, and not its size. The other quantities are unchecked. No measured shift was compared for Ga.", "limits": "There is no silicon channel, gate metal or fixed charge, and the layer was put at the interface by hand. The potentials have no explicit long-range electrostatics. PET-MAD's energies favour large dipoles more than r²SCAN's do, so it probably exaggerates differences between layers. The slab's free faces can set its gap. The melt's height is fixed by an assumed volume for each oxide, which the added thickness mostly repeats.", "note": "This is one small glass. Its step scatters from glass to glass by 0.6 to 1.2 V, depending on the layer, so only the mean of many is a prediction. A state's shares are as the DFT code divides it among the atoms, and another division would give other shares.", "zero_of_the_shifts": "The blank only adds HfO₂ to HfO₂, which should shift nothing, yet its vacuum step lies 0.26 ± 0.05 V from that of the stack with no layer, for an unknown cause. So the zero of these shifts is unsure by about that much, and those from the blank were mostly more negative than the measured ones. This layer's mean shift is negative from the blank and positive from the stack with no layer, so the calculation doesn't show which way it moves a threshold.", "threshold_shift_of_all_cells_V": {"mean": -0.257, "standard_error": 0.077, "cells": 128, "mean_from_the_stack_with_no_layer": 0.007}, "r2SCAN": {"vacuum_step_hafnia_less_silica_eV": -1.242, "slab_gap_eV": 4.121, "highest_filled_state_shares": {"O": 0.94, "Si": 0.01, "Hf": 0.03, "Ga": 0.0, "Mg": 0.02}, "lowest_empty_state_shares": {"O": 0.39, "Si": 0.0, "Hf": 0.59, "Ga": 0.01, "Mg": 0.0}, "threshold_shift_V": -0.587, "largest_force_left_eV_per_angstrom": 0.114, "dopants": {"Ga": {"effective_coordination_number": 4.57, "oxygen_bond_angstrom": 1.927, "share_of_its_oxygens_on_Si": 0.56, "share_of_its_oxygens_on_Hf": 0.56}, "Mg": {"effective_coordination_number": 4.15, "oxygen_bond_angstrom": 2.009, "share_of_its_oxygens_on_Si": 0.71, "share_of_its_oxygens_on_Hf": 0.48}}, "Si_O_Si_bridges": 39, "oxygens_on_one_Si": 18, "O_O_bonds": 0}, "structure_from_the_learned_potentials": {"cell_angstrom": [10.5, 10.5, 28.0], "elements": "O O Si O O Si O O O O Si Si O Si O O Si Si Si O Si O O O Si Si O O O O Si Si O O O O Si O O O O O Si O Si Si O Si O O O O Si O O O O O O O O Si O Si Si Si O O Si O O O O O Hf O O O O O O Hf Hf Hf Hf O Hf Hf O O O O O O O Hf O Hf O O O O O O Hf O Hf Hf O O Hf O Hf O O O O O Hf Hf Hf O O Hf O O O Hf O O O Hf Hf O O Hf O O O O Hf Hf O O Ga Mg O O Mg Mg O O Ga Mg O O Mg O O O Mg", "tags": "10011100110111100111001010010100011010000001010000110001011001111111010121122121211112211111222221211221122211222122111111112222111221221211222211111111111111111", "positions_angstrom": [[10.086, 5.91, 10.478], [4.109, 6.675, 7.347], [1.584, 4.051, 7.871], [9.527, 0.206, 11.816], [7.491, 6.117, 10.73], [0.059, 4.364, 10.333], [2.352, 7.379, 5.594], [8.678, 5.124, 7.488], [4.083, 2.06, 9.973], [9.224, 3.606, 9.645], [1.629, 8.667, 6.315], [8.903, 6.578, 11.354], [3.674, 7.68, 12.746], [1.547, 9.024, 9.486], [5.917, 9.794, 15.48], [1.655, 8.47, 7.941], [7.398, 9.168, 8.404], [2.077, 7.654, 12.258], [5.342, 9.581, 16.925], [4.079, 5.423, 13.952], [3.836, 0.393, 6.172], [2.869, 3.189, 7.403], [1.57, 6.106, 12.624], [0.127, 3.354, 7.706], [4.855, 6.563, 13.041], [7.943, 5.652, 6.124], [7.91, 9.407, 5.304], [0.017, 9.48, 9.676], [6.96, 10.434, 7.484], [2.003, 7.929, 10.618], [5.672, 6.67, 7.767], [6.789, 10.482, 5.863], [5.194, 10.15, 5.622], [2.407, 10.399, 9.678], [6.622, 9.454, 18.068], [5.534, 3.272, 6.529], [9.264, 9.589, 10.686], [0.074, 8.82, 5.827], [6.182, 8.06, 8.463], [6.534, 6.389, 6.436], [7.602, 4.289, 5.251], [2.514, 9.981, 5.92], [3.943, 3.288, 6.173], [4.268, 0.086, 12.725], [9.007, 8.393, 6.03], [5.48, 10.379, 11.655], [3.984, 0.674, 7.778], [2.973, 6.073, 6.341], [8.116, 2.613, 7.154], [3.692, 1.853, 5.419], [0.397, 3.731, 11.785], [1.477, 4.314, 9.496], [9.042, 3.619, 8.002], [3.614, 4.779, 5.519], [7.008, 1.477, 5.218], [5.031, 5.898, 11.504], [8.846, 6.849, 5.477], [4.186, 3.093, 12.38], [9.063, 6.043, 12.889], [8.65, 8.45, 7.628], [5.913, 5.393, 8.735], [3.853, 0.562, 9.371], [4.429, 8.226, 17.049], [1.744, 2.224, 14.618], [5.086, 2.622, 11.138], [6.123, 5.336, 10.392], [6.562, 9.362, 12.124], [6.119, 3.743, 10.598], [7.038, 2.917, 5.988], [7.934, 9.773, 9.78], [1.665, 5.462, 7.093], [6.077, 1.45, 11.695], [0.411, 5.868, 22.775], [6.214, 2.381, 15.152], [8.318, 6.552, 14.75], [8.051, 7.609, 20.766], [5.331, 0.613, 20.962], [6.791, 2.36, 18.174], [8.096, 2.357, 22.721], [1.908, 3.884, 14.258], [0.406, 2.368, 22.78], [7.905, 7.397, 18.616], [3.077, 7.572, 18.336], [9.806, 9.955, 13.844], [0.268, 6.061, 17.122], [0.404, 9.37, 22.782], [6.804, 4.108, 22.348], [10.36, 9.414, 17.316], [8.956, 7.428, 16.872], [6.221, 7.021, 13.766], [9.026, 3.594, 17.006], [9.333, 5.89, 18.999], [8.052, 4.106, 20.763], [8.096, 9.354, 22.727], [5.331, 4.113, 20.958], [1.553, 7.619, 22.353], [0.081, 0.616, 20.964], [3.003, 0.711, 18.697], [2.801, 7.624, 20.766], [4.137, 2.442, 19.103], [1.02, 1.306, 13.46], [8.051, 0.605, 20.768], [5.331, 7.616, 20.96], [9.164, 2.346, 19.23], [2.859, 4.02, 18.584], [0.079, 7.618, 20.966], [4.216, 2.364, 21.247], [6.802, 7.609, 22.351], [1.032, 7.793, 17.99], [3.782, 3.786, 16.76], [1.551, 0.618, 22.356], [8.101, 5.853, 22.721], [9.467, 2.363, 21.25], [6.812, 5.768, 18.443], [5.655, 2.362, 22.775], [2.847, 9.37, 22.726], [2.333, 6.162, 16.62], [9.432, 3.565, 13.837], [7.874, 4.064, 18.615], [8.126, 2.955, 15.208], [0.123, 2.283, 17.721], [0.86, 2.246, 15.943], [1.698, 2.335, 18.947], [7.8, 0.613, 18.662], [2.802, 4.116, 20.762], [2.852, 5.868, 22.716], [2.849, 2.371, 22.724], [9.469, 5.862, 21.249], [8.473, 8.569, 14.292], [7.491, 4.908, 15.31], [0.918, 4.358, 17.917], [9.465, 9.365, 21.253], [6.8, 0.608, 22.353], [9.165, 0.684, 17.244], [5.658, 5.862, 22.772], [4.219, 5.865, 21.244], [1.231, 0.169, 17.919], [0.081, 4.113, 20.964], [1.331, 8.904, 12.989], [3.644, 9.343, 19.208], [1.556, 4.116, 22.35], [4.214, 9.366, 21.251], [5.654, 9.361, 22.779], [2.802, 0.622, 20.769], [0.136, 4.949, 13.458], [4.884, 1.734, 13.823], [4.959, 10.136, 10.112], [4.517, 0.478, 17.314], [2.86, 4.482, 12.555], [6.581, 8.973, 13.944], [3.166, 1.496, 14.772], [9.145, 8.155, 11.443], [3.156, 4.958, 15.478], [9.87, 2.079, 12.622], [3.738, 5.843, 19.091], [0.345, 9.553, 15.47], [5.197, 2.338, 16.863], [8.835, 1.099, 14.291], [9.072, 9.289, 19.075], [10.281, 5.894, 15.165], [2.53, 10.426, 13.473]]}, "structure_after_r2SCAN": {"cell_angstrom": [10.5, 10.5, 28.0], "elements": "O O Si O O Si O O O O Si Si O Si O O Si Si Si O Si O O O Si Si O O O O Si Si O O O O Si O O O O O Si O Si Si O Si O O O O Si O O O O O O O O Si O Si Si Si O O Si O O O O O Hf O O O O O O Hf Hf Hf Hf O Hf Hf O O O O O O O Hf O Hf O O O O O O Hf O Hf Hf O O Hf O Hf O O O O O Hf Hf Hf O O Hf O O O Hf O O O Hf Hf O O Hf O O O O Hf Hf O O Ga Mg O O Mg Mg O O Ga Mg O O Mg O O O Mg", "tags": "10011100110111100111001010010100011010000001010000110001011001111111010121122121211112211111222221211221122211222122111111112222111221221211222211111111111111111", "positions_angstrom": [[10.027, 5.848, 10.457], [4.109, 6.675, 7.347], [1.584, 4.051, 7.871], [9.492, 0.102, 11.781], [7.411, 6.09, 10.716], [0.047, 4.317, 10.322], [2.352, 7.379, 5.594], [8.678, 5.124, 7.488], [4.022, 2.015, 9.921], [9.217, 3.555, 9.642], [1.629, 8.667, 6.315], [8.833, 6.498, 11.331], [3.522, 7.536, 12.765], [1.536, 8.951, 9.493], [5.605, 9.359, 15.444], [1.655, 8.47, 7.941], [7.398, 9.168, 8.404], [1.941, 7.502, 12.232], [4.946, 9.081, 16.841], [3.866, 5.232, 13.907], [3.836, 0.393, 6.172], [2.869, 3.189, 7.403], [1.399, 5.986, 12.607], [0.127, 3.354, 7.706], [4.661, 6.372, 13.023], [7.943, 5.652, 6.124], [7.91, 9.407, 5.304], [0.001, 9.392, 9.665], [6.96, 10.434, 7.484], [1.955, 7.814, 10.592], [5.672, 6.67, 7.767], [6.789, 10.482, 5.863], [5.194, 10.15, 5.622], [2.399, 10.321, 9.698], [6.202, 8.933, 17.998], [5.534, 3.272, 6.529], [9.248, 9.498, 10.658], [0.074, 8.82, 5.827], [6.182, 8.06, 8.463], [6.534, 6.389, 6.436], [7.602, 4.289, 5.251], [2.514, 9.981, 5.92], [3.943, 3.288, 6.173], [4.143, -0.051, 12.602], [9.007, 8.393, 6.03], [5.422, 10.312, 11.606], [3.984, 0.674, 7.778], [2.973, 6.073, 6.341], [8.116, 2.613, 7.154], [3.692, 1.853, 5.419], [0.432, 3.657, 11.758], [1.473, 4.309, 9.498], [9.042, 3.619, 8.002], [3.614, 4.779, 5.519], [7.008, 1.477, 5.218], [4.921, 5.82, 11.462], [8.846, 6.849, 5.477], [4.029, 3.04, 12.289], [8.928, 5.905, 12.838], [8.65, 8.45, 7.628], [5.913, 5.393, 8.735], [3.825, 0.506, 9.354], [4.05, 7.718, 16.914], [1.632, 2.008, 14.594], [4.995, 2.593, 11.087], [6.05, 5.297, 10.383], [6.522, 9.328, 12.103], [6.056, 3.698, 10.579], [7.038, 2.917, 5.988], [7.919, 9.749, 9.785], [1.665, 5.462, 7.093], [5.946, 1.412, 11.708], [-0.041, 5.36, 22.62], [5.991, 2.04, 14.992], [8.018, 6.31, 14.673], [7.599, 7.102, 20.612], [4.879, 0.106, 20.807], [6.371, 1.868, 18.004], [7.644, 1.85, 22.566], [1.716, 3.663, 14.243], [-0.046, 1.86, 22.625], [7.465, 6.936, 18.481], [2.678, 7.072, 18.207], [9.633, 9.671, 13.757], [-0.112, 5.617, 17.078], [-0.048, 8.863, 22.627], [6.351, 3.601, 22.193], [9.951, 8.942, 17.163], [8.558, 7.032, 16.741], [6.046, 6.818, 13.731], [8.653, 3.112, 16.847], [8.923, 5.423, 18.84], [7.599, 3.599, 20.608], [7.644, 8.847, 22.572], [4.878, 3.606, 20.803], [1.101, 7.112, 22.198], [-0.371, 0.108, 20.809], [2.572, 0.22, 18.556], [2.349, 7.117, 20.611], [3.704, 1.933, 18.963], [0.984, 1.14, 13.375], [7.599, 0.098, 20.613], [4.878, 7.109, 20.805], [8.748, 1.852, 19.065], [2.478, 3.535, 18.436], [-0.373, 7.111, 20.811], [3.763, 1.857, 21.092], [6.35, 7.102, 22.196], [0.628, 7.356, 17.9], [3.506, 3.417, 16.654], [1.099, 0.111, 22.201], [7.648, 5.346, 22.566], [9.014, 1.856, 21.095], [6.421, 5.279, 18.271], [5.202, 1.854, 22.62], [2.395, 8.862, 22.571], [1.991, 5.76, 16.576], [9.212, 3.346, 13.638], [7.445, 3.558, 18.446], [7.871, 2.67, 14.991], [-0.25, 1.775, 17.57], [0.714, 1.884, 15.889], [1.283, 1.864, 18.822], [7.394, 0.137, 18.502], [2.35, 3.609, 20.607], [2.4, 5.361, 22.562], [2.397, 1.864, 22.569], [9.016, 5.355, 21.094], [8.272, 8.341, 14.248], [7.247, 4.613, 15.134], [0.546, 3.905, 17.798], [9.012, 8.858, 21.098], [6.348, 0.101, 22.198], [8.766, 0.187, 17.094], [5.206, 5.355, 22.617], [3.767, 5.358, 21.089], [0.774, -0.277, 17.826], [-0.372, 3.606, 20.809], [1.182, 8.762, 12.923], [3.226, 8.853, 19.061], [1.104, 3.609, 22.196], [3.762, 8.858, 21.096], [5.201, 8.854, 22.624], [2.35, 0.115, 20.614], [-0.079, 4.763, 13.431], [4.688, 1.634, 13.618], [4.973, 10.098, 10.044], [4.093, -0.031, 17.184], [2.554, 4.286, 12.475], [6.4, 8.782, 13.878], [3.09, 1.33, 14.746], [9.102, 8.08, 11.451], [2.956, 4.686, 15.426], [9.848, 1.882, 12.551], [3.345, 5.348, 18.971], [0.124, 9.214, 15.385], [4.784, 1.815, 16.577], [8.747, 0.854, 14.24], [8.655, 8.803, 18.938], [10.004, 5.584, 15.116], [2.434, 10.227, 13.402]]}, "run_times": ["melt and quench of 2 cells with the learned potential PET-MAD, 64 runs (161 atoms): 2,047 to 5,762 s each on 4 vCPUs (AMD EPYC, Intel Xeon).", "r²SCAN relaxation, 128 runs (161 atoms): 95 to 1,109 s each on 16 vCPUs (AMD EPYC, Intel Xeon).", "HSE06 single point, 4 runs (161 atoms): 437 to 727 s each on 16 vCPUs (AMD EPYC, Intel Xeon)."]}